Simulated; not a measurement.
{"material": "perovskite CaTiO₃ with 1 La for Ca and 1 N for O in 8 formula units, in the lowest arrangement found, stress-free", "wanted": "its permittivity, soft modes and gap, as a capacitor's dielectric", "series": ["perovskite ATiO₃ with 1 La for A and 1 N for O in 8 formula units, in the lowest arrangement found, stress-free: A changes", "perovskite CaTiO₃ with 1 La for Ca in 8 formula units, made neutral, in the lowest arrangement found, stress-free: what makes it neutral changes"], "method": "Plane-wave PAW DFT in VASP 6.6.1 (a patched build, r10), at 0 K and without spin, in a neutral periodic cell, Ca₇LaTi₈O₂₃N. It has a cutoff of 600 eV, mostly the GW potentials, a correction for Pulay stress, and 8 k-points, moved a quarter of a step off Γ. The learned potential PET-MAD relaxed all 2 distinct arrangements of the added and missing atoms. It then searched for distortions from 35 shaken starts, and PBEsol relaxed its lowest 3 minima and went on from the lowest. Each functional relaxed the atoms and the lattice itself, and went on downhill wherever a vibration at Γ was unstable, alone or with a strain, whose stiffness was taken from the learned potential. So only distortions with this cell's period were tried. Force constants are by central differences: along all 117 directions in PBEsol, and along the soft and polar ones (24 in r²SCAN+rVV10 and 27 in the LDA) in the others, with PBEsol's between the rest. Optical permittivities and Born charges are by perturbation theory, which VASP doesn't have for meta-GGAs. So each permittivity that is labelled r²SCAN+rVV10 has that functional's structure and forces, but PBEsol's optical part and Born charges on that structure. For fields of 1 MV/cm, the atoms are relaxed at fixed strain under the field's forces on their zero-field Born charges, with the symmetry that the field leaves. Gaps are on a finer mesh through Γ. A hybrid's is for the r²SCAN+rVV10 structure, as PBEsol's gap there plus the hybrid's change from it on a coarse mesh. The dielectric-dependent hybrid is PBE0 with its share of exact exchange set to 1 over PBEsol's mean optical permittivity there.", "definitions": "Permittivities are relative and at fixed strain, for one domain with classical ions at 0 K, and have no part from moving walls, hopping defects or carriers. a, b and c are the conventional axes of the ideal perovskite structure, as this cell deforms them. Where it shears them, values along a, b and c are along the three perpendicular directions that lie nearest to them. A mean is a third of the trace. A numerical range is for every force constant being 0.1 eV/Å² stiffer or softer, and a permittivity is given as over a value where a direction that carries a dipole is too flat to resolve. The permittivity between two fields is the change in electric displacement over the change in field, each applied to the relaxed cell. An axis's soft mode is the lowest transverse vibration that gives at least a tenth of the ions' permittivity along it, or else the one that gives most. Where several give about a tenth, a slight change in the forces can change which that is. A negative frequency is an imaginary one. A polar distortion is one that allows a polarisation which the ions on their ideal sites wouldn't, and may be only a dopant's off-centring. Shifts are from the nearest ideal sites, less the anions' mean shift. Their polarisation has no part from the electrons, and includes that of the atoms that move around a dopant or vacancy, which isn't ferroelectricity. Space groups hold within 0.012 Å, and coordinations are Hoppe's effective ones. A cell's framework is the bonds of the cations on Ti's sites, up to 1.3 times each one's mean length. The cell counts as its phase while it keeps most of the ideal framework's bonds, gains few others, and keeps roughly its shape, so it may be tilted, distorted, or rebuilt around a dopant.", "known_errors": ["Against measurements, where the first method is judged by marks that were set beforehand. In these checks alone, a cell with any polar distortion counts as having a 1/ε of 0, since none of the measured crystals is ferroelectric.", "1/ε of titanates and KTaO₃ at room temperature, in r²SCAN+rVV10, PBEsol and the LDA: 5 values are off by a mean 46%, 61% and 32%, or with signs −43%, −61% and −12% (mark 20%). That misses. Scored again afterwards, with each polar cell's own permittivity: 5 values are off by a mean 36%, 42% and 32%, or with signs −33%, −41% and −12%.", "1/ε of rutile, titanates and BaZrO₃ under 50 K, in r²SCAN+rVV10, PBEsol and the LDA: 6 values are off by a mean 32%, 49% and 31%, or with signs −27%, −49% and −2.7% (mark 20%). That misses.", "1/ε between undoped oxides or their axes, in r²SCAN+rVV10, PBEsol and the LDA: 20 changes are off by 23%, 24% and 26% of their mean size (mark 50%); the sign is right in 20, 20 and 20 of 20 (mark 80%). That passes. Scored again afterwards, with each polar cell's own permittivity: 20 changes are off by 24%, 26% and 26% of their mean size; the sign is right in 20, 19 and 20 of 20.", "1/ε with doping or alloying, in rutile, perovskites and MgO, where Al in rutile has only a sign, in r²SCAN+rVV10, PBEsol and the LDA: 7 changes are off by 132%, 122% and 136% of their mean size (mark 50%); the sign is right in 8, 5 and 7 of 10 (mark 80%). That misses. Scored again afterwards, with each polar cell's own permittivity: 7 changes are off by 62%, 72% and 63% of their mean size; the sign is right in 8, 6 and 7 of 10.", "Whether a crystal, alloy or strained film is ferroelectric when cold, in r²SCAN+rVV10, PBEsol and the LDA: it's right in 17, 15 and 17 of 19 (mark 80%). That passes.", "SrTiO₃'s permittivity between ±1 MV/cm at room temperature, from a fit that is probably extrapolated, and which of two directions in rutile a field lowers more, in r²SCAN+rVV10, PBEsol and the LDA: 1 value is off by 39%, 54% and 17%, or with signs 39%, 54% and 17% (mark 30%); the sign is right in 1, 1 and 1 of 1 (mark 100%). That misses.", "Undoped oxides' soft modes at room temperature, in r²SCAN+rVV10, PBEsol and the LDA: 11 values are off by a mean 17%, 27% and 15%, or with signs −14%, −27% and −9% (mark 15%). That misses.", "Undoped oxides' lattice constants at room temperature, in r²SCAN+rVV10, PBEsol and the LDA: 12 values are off by a mean 0.2%, 0.3% and 1.2%, or with signs −0.2%, −0.3% and −1.2% (mark 0.5%). That passes.", "Undoped oxides' optical permittivity, which for the first method is PBEsol's on its structure, in r²SCAN+rVV10, PBEsol and the LDA: 7 values are off by a mean 15%, 16% and 15%, or with signs 15%, 16% and 15% (mark 10%). That misses.", "Undoped oxides' gaps, mostly optical ones, in HSE06, the dielectric-dependent hybrid, r²SCAN+rVV10, PBEsol and the LDA: 18 values are off by a mean 8%, 6%, 29%, 42% and 40%, or with signs −2.6%, 3.0%, −29%, −42% and −40% (mark 10%); 11 changes are off by 38%, 20%, 38%, 48% and 43% of their mean size (mark 50%); the sign is right in 10, 11, 10, 9 and 10 of 11 (mark 80%). That passes.", "Undoped CaTiO₃'s permittivity in r²SCAN+rVV10 is about 290 to 590 along its axes, against a measured 170 at room temperature (quoted by Železný and others).", "A ferroelectric cell's permittivity is that of one frozen domain. So a dopant or strain that makes it more polar can lower it here, and yet raise it at room temperature, by bringing the Curie point nearer. No such permittivity has a check against measurements.", "A finer k-mesh moved a soft mode's force constant by up to 0.1 eV/Å² in rutile, anatase and SrTiO₃, which is about 3% of a permittivity of 100, and 30% of one of 1,000. Equivalent axes can differ by as much. Four cases were repeated whole on finer meshes, which moved their gaps by under 1%.", "In the first 63 repeats in Quantum ESPRESSO, with other potentials, PBEsol's 1/ε differed by a median 3%. Soft crystals differed more: KTaO₃'s permittivity was about 330 here and 2,500 there, and BaO's 109 and 75.", "A doped cell is one arrangement, and not an average over them. So the arrangement, and the cell's shape, can decide the sign of a change, and of a trend with the share.", "The learned potential slightly favours polar forms. Of the first 135 cells that were searched again from another seed, two ended lower, by 1 and 4 meV per formula unit. "], "doubts": ["Some of these results are doubtful; see the notes after them."], "static_permittivity_along_a_b_c": {"r²SCAN+rVV10": [195, 152, 321], "PBEsol": [201, 181, 231], "LDA": [171, 119, 221]}, "mean_static_permittivity": {"r²SCAN+rVV10": 223, "PBEsol": 204, "LDA": 170}, "principal_static_permittivities": {"r²SCAN+rVV10": [151, 195, 322], "PBEsol": [167, 199, 246], "LDA": [119, 168, 224]}, "optical_permittivity_along_a_b_c": {"PBEsol on the r²SCAN+rVV10 structure": [6.33, 6.33, 6.69], "PBEsol": [6.31, 6.32, 6.66], "LDA": [6.39, 6.38, 6.74]}, "along c (the most polarisable axis in PBEsol)": {"static_permittivity's_numerical_range": {"r²SCAN+rVV10": [277, 385], "PBEsol": [207, 265], "LDA": [198, 251]}, "permittivity_between_fields_of_±1_MV_per_cm": {"r²SCAN+rVV10": 164, "PBEsol": 175, "LDA": 130}, "polarisation_gained_in_each_field_uC_per_cm2": {"r²SCAN+rVV10": [16.54, 12.33], "PBEsol": [19.9, 10.89], "LDA": [11.84, 10.96]}, "energy_stored_in_each_field_J_per_cm3": {"r²SCAN+rVV10": [4.43, 5.02], "PBEsol": [5.18, 4.63], "LDA": [4.73, 4.67]}}, "soft_mode_along_a_b_c_per_cm": {"r²SCAN+rVV10": [93, 75, 66], "PBEsol": [91, 64, 64], "LDA": [95, 149, 68]}, "its_share_of_the_ions'_permittivity": {"r²SCAN+rVV10": [0.47, 0.12, 0.8], "PBEsol": [0.48, 0.16, 0.48], "LDA": [0.13, 0.26, 0.57]}, "the_cell's_lowest_and_highest_optical_vibration_per_cm": {"PBEsol": [64, 862]}, "gap_eV": {"r²SCAN+rVV10": 2.16, "PBEsol": 1.81, "LDA": 1.68, "HSE06": 3.17, "dielectric-dependent hybrid": 3.14}, "dielectric-dependent_hybrid's_share_of_exact_exchange": 0.155, "space_group": {"r²SCAN+rVV10": "P1, with a polar distortion", "PBEsol": "P1, with a polar distortion", "LDA": "P1, with a polar distortion"}, "a_b_c_A": {"r²SCAN+rVV10": [3.827, 3.818, 3.847], "PBEsol": [3.821, 3.809, 3.843], "LDA": [3.783, 3.773, 3.807]}, "angles_deg": {"r²SCAN+rVV10": [90.0, 90.7, 90.0], "PBEsol": [90.0, 90.8, 90.0], "LDA": [90.0, 90.9, 90.0]}, "volume_per_formula_unit_A3": {"r²SCAN+rVV10": 56.2, "PBEsol": 55.93, "LDA": 54.33}, "mean_polar_shift_of_Ti_along_a_b_c_A": {"r²SCAN+rVV10": [-0.034, -0.014, -0.003], "PBEsol": [-0.039, -0.016, -0.015], "LDA": [-0.019, -0.009, 0.003]}, "polarisation_of_the_ions'_shifts_by_formal_charges_uC_per_cm2": {"r²SCAN+rVV10": 4.8, "PBEsol": 5.8, "LDA": 2.5}, "mean_angle_at_the_anions_that_join_octahedra_deg": {"r²SCAN+rVV10": 155.2, "PBEsol": 154.6, "LDA": 154.0}, "what_explains_them_in_r²SCAN+rVV10": {"by_element": {"Ca": {"mean_bond_A": 2.484, "shortest_bond_A": 2.326, "coordination": 7.7, "largest_shift_A": 0.25, "mean_PBEsol_born_charge_along_a_b_c_e": [2.45, 2.45, 2.47]}, "La": {"mean_bond_A": 2.537, "shortest_bond_A": 2.341, "coordination": 8.5, "largest_shift_A": 0.12, "mean_PBEsol_born_charge_along_a_b_c_e": [4.37, 4.09, 4.06]}, "Ti": {"mean_bond_A": 1.957, "shortest_bond_A": 1.868, "coordination": 5.9, "largest_shift_A": 0.11, "mean_PBEsol_born_charge_along_a_b_c_e": [6.69, 6.74, 6.96]}, "O": {"largest_shift_A": 0.46, "mean_PBEsol_born_charge_along_a_b_c_e": [-3.17, -3.17, -3.05]}, "N": {"largest_shift_A": 0.38, "mean_PBEsol_born_charge_along_a_b_c_e": [-2.2, -2.23, -6.97]}}, "framework's_bonds": {"ideal": 48, "lost": 0, "new": 0}, "valence_edge": {"over_the_mean_potential_at_the_oxygen_cores_eV": 122.52, "elements'_shares": {"O": 0.48, "N": 0.37, "Ti": 0.12}}, "conduction_edge": {"over_the_mean_potential_at_the_oxygen_cores_eV": 124.68, "elements'_shares": {"Ti": 0.93, "O": 0.05}}}, "changes": {"from": "perovskite CaTiO₃, stress-free", "1000 over the mean static permittivity": {"r²SCAN+rVV10": 2.5, "PBEsol": 4.7, "LDA": 0.7, "methods_agree_on_the_sign": "yes", "note": "In PBEsol this change is only an estimate, since a direction in the cell that it's compared with is too flat to resolve. With a force constant of 0.02 eV/Å² there, 1000 over that cell's permittivity is 0.2, but it could be from 0 to 0.9."}, "the permittivity between fields of ±1 MV/cm along the most polarisable axis": {"r²SCAN+rVV10": -27.0, "PBEsol": -33.0, "LDA": -19.0, "methods_agree_on_the_sign": "yes"}, "the gap, in eV": {"r²SCAN+rVV10": -0.68, "PBEsol": -0.62, "LDA": -0.74, "HSE06": -0.8, "dielectric-dependent hybrid": -0.72, "methods_agree_on_the_sign": "yes"}}, "r²SCAN+rVV10_structure": {"cell_A": [[7.654, -0.002, -0.047], [-0.002, 7.635, 0.001], [-0.048, 0.001, 7.694]], "fractional_positions": {"Ca": "0.0258 0.9951 0.9854; 0.0179 0.9988 0.4755; 0.9769 0.5017 0.0163; 0.9837 0.4997 0.5267; 0.5185 0.9956 0.4843; 0.4788 0.5041 0.0218; 0.4749 0.5008 0.5130", "La": "0.5058 0.9952 0.9856", "Ti": "0.2438 0.2517 0.2509; 0.2444 0.2543 0.7485; 0.2445 0.7449 0.2593; 0.2441 0.7468 0.7385; 0.7478 0.2534 0.2502; 0.7496 0.2482 0.7454; 0.7526 0.7457 0.2542; 0.7507 0.7460 0.7486", "O": "0.2862 0.2211 0.9979; 0.0010 0.2084 0.2109; 0.2876 0.0040 0.2808; 0.2104 0.2868 0.4981; 0.0002 0.2961 0.7876; 0.2030 0.0036 0.7277; 0.2870 0.7815 0.9979; 0.9983 0.7920 0.2090; 0.2203 0.4979 0.2032; 0.9981 0.7059 0.7897; 0.3023 0.4977 0.7726; 0.7111 0.2902 0.0026; 0.5030 0.2906 0.2876; 0.7073 0.0011 0.2283; 0.7916 0.2120 0.5028; 0.5016 0.2055 0.7127; 0.7832 0.0014 0.7997; 0.7123 0.7110 0.0013; 0.5053 0.7107 0.2844; 0.8029 0.4998 0.2815; 0.7915 0.7886 0.5019; 0.5045 0.7946 0.7159; 0.7178 0.5000 0.7034", "N": "0.2137 0.7178 0.4983"}}, "notes_on_the_results": {"doubts": ["The functionals differ more than twofold on the polarisation of its ions' shifts, so their static permittivities are for different states.", "In PBEsol a field of 1 MV/cm seems to switch the cell to another polarisation or form, which may even lie slightly lower, so the permittivity between the fields includes that jump, and may not be reversible.", "In r²SCAN+rVV10, PBEsol and the LDA the cell is polar, so its permittivity may be a frozen ferroelectric's, and far from that at room temperature."]}, "run_times": ["a search with the learned potential PET-MAD (40 atoms): 313 s on 16 vCPUs (AMD EPYC).", "PBEsol relaxation in VASP, 5 runs (40 atoms): 359 to 1,217 s each on 32 vCPUs (AMD EPYC).", "PBEsol forces on displaced atoms in VASP, 13 runs (40 atoms): 1,319 to 2,914 s each on 32 vCPUs (AMD EPYC, Intel Xeon).", "r²SCAN+rVV10 relaxation in VASP, 2 runs (40 atoms): 886 to 1,257 s each on 32 vCPUs (AMD EPYC).", "PBEsol permittivity and Born charges by perturbation theory in VASP, 2 runs (40 atoms): 1,704 to 2,324 s each on 32 vCPUs (AMD EPYC).", "r²SCAN+rVV10 forces on displaced atoms in VASP, 9 runs (40 atoms): 833 to 1,571 s each on 32 vCPUs (AMD EPYC, Intel Xeon).", "r²SCAN+rVV10 relaxation under constant forces in VASP, 5 runs (40 atoms): 956 to 1,540 s each on 32 vCPUs (AMD EPYC, Intel Xeon).", "r²SCAN+rVV10 levels on a fine mesh in VASP (40 atoms): 1,082 s on 32 vCPUs (AMD EPYC).", "PBEsol relaxation under constant forces in VASP, 3 runs (40 atoms): 651 to 1,338 s each on 32 vCPUs (AMD EPYC, Intel Xeon).", "PBEsol levels on a fine mesh in VASP, 2 runs (40 atoms): 389 to 615 s each on 32 vCPUs (AMD EPYC, Intel Xeon).", "LDA relaxation in VASP (40 atoms): 707 s on 32 vCPUs (AMD EPYC).", "LDA forces on displaced atoms in VASP, 7 runs (40 atoms): 213 to 1,731 s each on 32 vCPUs (AMD EPYC, Intel Xeon).", "LDA permittivity and Born charges by perturbation theory in VASP (40 atoms): 4,859 s on 32 vCPUs (Intel Xeon).", "LDA relaxation under constant forces in VASP, 2 runs (40 atoms): 580 to 795 s each on 32 vCPUs (AMD EPYC, Intel Xeon).", "LDA levels on a fine mesh in VASP (40 atoms): 362 s on 32 vCPUs (Intel Xeon).", "HSE06 single point in VASP (40 atoms): 1,008 s on 32 vCPUs (AMD EPYC).", "dielectric-dependent hybrid single point in VASP (40 atoms): 718 s on 32 vCPUs (AMD EPYC)."]}